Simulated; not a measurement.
{"material": "amorphous SiO₂/largely crystalline HfO₂ with an oxide layer of 75% Sr and 25% Al", "family": "dipole layers between amorphous silica and largely crystalline hafnia", "design": {"dopant": "Al", "codopant": "Sr", "share": 75}, "added_cations_1e14_per_cm2": {"Al": 1.81, "Sr": 5.44}, "method": "Learned potentials made this structure. NEP89 quenched the two films, and PET-MAD relaxed them, and then, with every mass set to 25 u, melted the middle of the stack at 5000 K, held it at 3200 K for 4.5 ps, cooled it to 1400 K in 9 ps and then to 100 K, and relaxed it. r²SCAN at 500 eV (PAW, Γ point, dipole correction) then relaxed it for up to 12 steps, towards 0.12 eV/Å. Atoms tagged 0 stayed where the potentials put them, and those tagged 2 moved as one body. The undoped stacks' and crystalline oxides' values were calculated beforehand in the DFT code, with the same PAW files. A threshold shift is the vacuum step of a blank, which is the same stack with a layer of HfO₂, less this stack's.", "check_against_measurements": "This method missed its check: for six elements, differences between mean shifts were 0.32 V off, where 0.25 was allowed and predicting no change gives 0.44. That supports a large change's direction, and not its size. The other quantities are unchecked. Measured with Al alone, in other stacks: +40 mV for each 10¹⁴/cm² (Suarez-Segovia et al., IEEE Electron Device Letters), and +0.12 V for 0.56 nm of its oxide (Zheng et al., IEEE Transactions on Electron Devices, 2022). Measured with Sr alone, in other stacks: the most negative of five caps of unknown dose (Kirsch et al., Applied Physics Letters, 2008), whose shifts were 0.25 to 0.6 V in size (Sivasubramani et al., VLSI Symposium 2007).", "limits": "There is no silicon channel, gate metal or fixed charge, and the layer was put at the interface by hand. The potentials have no explicit long-range electrostatics. PET-MAD's energies favour large dipoles more than r²SCAN's do, so it probably exaggerates differences between layers. The slab's free faces can set its gap. The melt's height is fixed by an assumed volume for each oxide, which the added thickness mostly repeats.", "note": "This is one small glass. Its step scatters from glass to glass by 0.6 to 1.2 V, depending on the layer, so only the mean of many is a prediction. A state's shares are as the DFT code divides it among the atoms, and another division would give other shares.", "zero_of_the_shifts": "The blank only adds HfO₂ to HfO₂, which should shift nothing, yet its vacuum step lies 0.26 ± 0.05 V from that of the stack with no layer, for an unknown cause. So the zero of these shifts is unsure by about that much, and those from the blank were mostly more negative than the measured ones.", "threshold_shift_of_all_cells_V": {"mean": -0.864, "standard_error": 0.083, "cells": 128, "mean_from_the_stack_with_no_layer": -0.599}, "r2SCAN": {"vacuum_step_hafnia_less_silica_eV": -0.673, "slab_gap_eV": 4.213, "highest_filled_state_shares": {"O": 0.94, "Si": 0.04, "Hf": 0.0, "Sr": 0.02, "Al": 0.0}, "lowest_empty_state_shares": {"O": 0.65, "Si": 0.07, "Hf": 0.1, "Sr": 0.17, "Al": 0.01}, "threshold_shift_V": -0.678, "largest_force_left_eV_per_angstrom": 0.234, "dopants": {"Al": {"effective_coordination_number": 4.28, "oxygen_bond_angstrom": 1.828, "share_of_its_oxygens_on_Si": 0.14, "share_of_its_oxygens_on_Hf": 0.71}, "Sr": {"effective_coordination_number": 4.95, "oxygen_bond_angstrom": 2.533, "share_of_its_oxygens_on_Si": 0.36, "share_of_its_oxygens_on_Hf": 0.59}}, "Si_O_Si_bridges": 45, "oxygens_on_one_Si": 6, "O_O_bonds": 0}, "structure_from_the_learned_potentials": {"cell_angstrom": [10.5, 10.5, 29.0], "elements": "O O O O Si O O Si O Si O Si O O O O O Si Si O O Si Si Si O Si O O O Si O O O Si Si O O O Si O Si O O Si O Si O O Si O O O O O Si O O O O O O Si O Si Si O O O Si O O Si O O Hf O O O O O Hf O Hf Hf O O O Hf Hf O Hf Hf O O Hf Hf O O O O O O O O O Hf O O Hf Hf O O O O O O O Hf O O O Hf Hf Hf O Hf Hf O O O Hf O O O Hf O O O Hf O Hf O Hf O O O O Sr Sr Al O Sr Al O O O Sr O Sr Sr O", "tags": "11101010110011101010101001111111010100000111000000000001100111001111000111221212221211212222211111112212122121221211212111211122221221122111212211111111111111111", "positions_angstrom": [[1.947, 6.669, 12.813], [7.638, 8.421, 9.663], [9.94, 2.946, 12.229], [5.884, 2.443, 5.678], [9.958, 2.044, 10.914], [0.564, 1.267, 5.593], [6.81, 2.041, 12.03], [8.22, 1.629, 8.478], [8.657, 6.108, 9.751], [4.348, 5.168, 10.606], [4.979, 0.571, 7.443], [3.121, 4.092, 7.86], [6.422, 9.674, 11.829], [0.392, 9.467, 9.719], [0.847, 8.695, 12.172], [8.508, 2.124, 5.438], [8.94, 9.354, 11.638], [9.2, 8.319, 6.055], [1.439, 8.333, 9.192], [8.0, 7.351, 5.449], [5.627, 0.884, 10.041], [5.835, 0.018, 8.696], [7.562, 8.665, 11.253], [1.862, 1.843, 8.955], [3.276, 1.653, 5.809], [4.317, 7.86, 9.207], [7.904, 4.584, 11.867], [3.435, 4.834, 9.308], [9.935, 6.306, 12.051], [0.816, 7.084, 11.767], [5.582, 4.171, 10.936], [1.072, 7.016, 10.144], [7.012, 6.582, 7.726], [8.48, 5.986, 11.383], [3.934, 6.487, 6.347], [2.966, 8.616, 9.697], [9.583, 1.3, 7.675], [5.411, 6.386, 5.653], [4.66, 1.943, 6.627], [0.157, 7.94, 5.406], [6.974, 6.236, 6.125], [8.576, 1.86, 10.051], [2.995, 1.669, 10.018], [6.57, 3.68, 12.21], [1.915, 0.639, 7.863], [9.534, 1.0, 6.071], [1.792, 3.168, 7.992], [2.84, 7.321, 5.488], [8.152, 7.243, 8.686], [7.395, 0.229, 8.29], [2.162, 9.77, 5.602], [4.149, 7.168, 7.789], [7.429, 4.682, 5.806], [3.195, 5.057, 6.573], [1.643, 8.293, 5.985], [4.62, 0.749, 12.636], [4.73, 6.776, 10.389], [9.048, 9.944, 5.804], [7.467, 2.858, 7.72], [7.461, 7.182, 11.909], [3.483, 4.944, 11.982], [5.867, 0.776, 11.626], [4.41, 3.12, 7.717], [1.981, 0.748, 6.218], [3.087, 5.658, 13.445], [0.532, 2.328, 9.794], [5.39, 9.015, 9.007], [0.124, 0.713, 11.682], [7.337, 3.072, 6.112], [9.196, 7.953, 7.658], [1.437, 8.235, 7.582], [10.448, 9.692, 11.266], [2.509, 1.064, 18.658], [0.398, 8.542, 19.925], [2.183, 0.566, 23.166], [0.431, 6.964, 23.591], [3.507, 2.272, 16.053], [2.186, 9.812, 21.582], [7.457, 8.586, 19.937], [5.684, 9.82, 21.579], [9.182, 0.567, 23.164], [5.684, 7.293, 21.779], [9.136, 9.955, 19.413], [5.683, 0.569, 23.163], [0.427, 5.93, 19.731], [9.163, 0.862, 17.849], [5.683, 2.043, 21.773], [3.923, 2.361, 18.04], [7.434, 8.406, 22.062], [7.434, 4.524, 23.536], [5.683, 5.819, 23.167], [0.435, 3.152, 22.064], [3.934, 4.523, 23.539], [7.421, 0.579, 19.672], [7.519, 7.306, 18.247], [0.456, 2.052, 18.535], [1.922, 6.202, 17.666], [4.022, 5.943, 19.306], [9.195, 6.069, 17.778], [0.671, 1.601, 16.597], [0.433, 4.522, 23.536], [9.184, 7.288, 21.77], [1.664, 8.9, 17.669], [7.436, 6.966, 23.589], [9.544, 0.709, 14.592], [7.434, 3.156, 22.062], [2.183, 7.285, 21.776], [3.913, 9.029, 19.822], [3.932, 8.404, 22.066], [9.199, 4.759, 19.465], [7.434, 9.774, 23.537], [0.432, 9.772, 23.533], [7.41, 3.403, 19.909], [2.183, 2.035, 21.775], [7.53, 2.03, 16.244], [0.337, 0.535, 19.802], [3.931, 6.965, 23.594], [5.7, 4.877, 19.335], [9.184, 2.038, 21.775], [1.515, 1.869, 14.053], [3.911, 3.425, 19.821], [2.247, 4.97, 19.329], [3.933, 3.155, 22.064], [0.36, 7.303, 18.233], [3.838, 9.522, 15.107], [2.057, 9.796, 19.435], [2.183, 5.815, 23.168], [5.683, 4.571, 21.581], [3.933, 1.715, 23.59], [3.935, 9.773, 23.54], [1.688, 3.153, 15.623], [7.432, 1.716, 23.588], [9.181, 9.816, 21.579], [4.146, 6.573, 14.177], [5.767, 9.807, 19.378], [9.184, 4.565, 21.578], [0.433, 1.713, 23.594], [2.02, 3.533, 17.811], [7.365, 2.078, 18.312], [7.453, 5.936, 19.744], [9.183, 5.818, 23.162], [6.228, 5.981, 17.441], [0.434, 8.401, 22.061], [2.186, 4.564, 21.583], [6.108, 3.88, 13.712], [9.979, 3.24, 15.142], [5.376, 0.92, 18.168], [2.874, 2.434, 12.158], [5.364, 0.949, 15.133], [10.247, 2.086, 13.747], [0.465, 3.456, 19.976], [1.552, 10.175, 15.473], [9.31, 1.647, 16.075], [9.165, 8.592, 17.903], [2.398, 4.526, 14.344], [5.748, 3.442, 17.855], [7.365, 4.416, 15.732], [6.034, 8.671, 17.786], [4.074, 8.699, 12.977], [4.052, 7.416, 16.808], [9.202, 3.295, 18.065]]}, "structure_after_r2SCAN": {"cell_angstrom": [10.5, 10.5, 29.0], "elements": "O O O O Si O O Si O Si O Si O O O O O Si Si O O Si Si Si O Si O O O Si O O O Si Si O O O Si O Si O O Si O Si O O Si O O O O O Si O O O O O O Si O Si Si O O O Si O O Si O O Hf O O O O O Hf O Hf Hf O O O Hf Hf O Hf Hf O O Hf Hf O O O O O O O O O Hf O O Hf Hf O O O O O O O Hf O O O Hf Hf Hf O Hf Hf O O O Hf O O O Hf O O O Hf O Hf O Hf O O O O Sr Sr Al O Sr Al O O O Sr O Sr Sr O", "tags": "11101010110011101010101001111111010100000111000000000001100111001111000111221212221211212222211111112212122121221211212111211122221221122111212211111111111111111", "positions_angstrom": [[1.983, 6.784, 12.722], [7.631, 8.416, 9.657], [9.914, 3.153, 11.977], [5.884, 2.443, 5.678], [9.924, 2.091, 10.809], [0.564, 1.267, 5.593], [6.767, 2.077, 11.934], [8.22, 1.629, 8.478], [8.622, 6.097, 9.773], [4.356, 5.226, 10.465], [4.979, 0.571, 7.443], [3.121, 4.092, 7.86], [6.438, 9.68, 11.802], [0.417, 9.565, 9.711], [0.826, 8.778, 12.166], [8.508, 2.124, 5.438], [8.952, 9.298, 11.617], [9.2, 8.319, 6.055], [1.428, 8.395, 9.184], [8.0, 7.351, 5.449], [5.561, 0.846, 10.05], [5.835, 0.018, 8.696], [7.551, 8.652, 11.246], [1.862, 1.843, 8.955], [3.276, 1.653, 5.809], [4.316, 7.891, 9.182], [7.748, 4.628, 11.946], [3.377, 4.926, 9.228], [9.91, 6.331, 12.064], [0.767, 7.151, 11.748], [5.591, 4.197, 10.621], [0.99, 7.102, 10.123], [7.012, 6.582, 7.726], [8.44, 5.976, 11.41], [3.934, 6.487, 6.347], [2.964, 8.638, 9.696], [9.583, 1.3, 7.675], [5.411, 6.386, 5.653], [4.66, 1.943, 6.627], [0.157, 7.94, 5.406], [6.974, 6.236, 6.125], [8.503, 1.89, 10.037], [2.913, 1.75, 10.114], [6.398, 3.684, 11.991], [1.915, 0.639, 7.863], [9.534, 1.0, 6.071], [1.792, 3.168, 7.992], [2.84, 7.321, 5.488], [8.152, 7.243, 8.686], [7.395, 0.229, 8.29], [2.162, 9.77, 5.602], [4.149, 7.168, 7.789], [7.429, 4.682, 5.806], [3.195, 5.057, 6.573], [1.643, 8.293, 5.985], [4.638, 0.701, 12.668], [4.775, 6.818, 10.329], [9.048, 9.944, 5.804], [7.467, 2.858, 7.72], [7.442, 7.188, 11.929], [3.472, 5.042, 11.809], [5.861, 0.754, 11.634], [4.41, 3.12, 7.717], [1.981, 0.748, 6.218], [3.134, 5.737, 13.27], [0.437, 2.202, 9.633], [5.404, 9.012, 8.954], [-0.026, 0.787, 11.686], [7.337, 3.072, 6.112], [9.196, 7.953, 7.658], [1.437, 8.235, 7.582], [10.415, 9.765, 11.244], [2.151, 1.526, 18.506], [-0.047, 9.024, 19.634], [1.754, 1.059, 22.867], [0.002, 7.457, 23.291], [3.278, 2.535, 15.839], [1.758, 10.305, 21.283], [7.022, 9.063, 19.617], [5.255, 10.313, 21.279], [8.753, 1.06, 22.865], [5.255, 7.786, 21.48], [8.716, 10.431, 19.099], [5.254, 1.062, 22.863], [-0.009, 6.414, 19.482], [8.74, 1.332, 17.528], [5.254, 2.536, 21.473], [3.529, 2.796, 17.813], [7.006, 8.899, 21.763], [7.005, 5.017, 23.236], [5.254, 6.312, 22.868], [0.006, 3.645, 21.765], [3.506, 5.016, 23.24], [7.026, 1.079, 19.364], [7.086, 7.774, 17.942], [0.06, 2.503, 18.252], [1.443, 6.602, 17.393], [3.549, 6.422, 19.065], [8.752, 6.545, 17.54], [0.38, 1.879, 16.386], [0.004, 5.015, 23.236], [8.755, 7.781, 21.47], [1.268, 9.314, 17.42], [7.008, 7.459, 23.29], [9.201, 1.089, 14.376], [7.005, 3.649, 21.762], [1.754, 7.778, 21.477], [3.514, 9.482, 19.488], [3.503, 8.897, 21.767], [8.766, 5.238, 19.177], [7.005, 10.267, 23.238], [0.003, 10.264, 23.234], [6.992, 3.905, 19.601], [1.755, 2.528, 21.475], [7.152, 2.592, 15.943], [-0.094, 1.003, 19.506], [3.502, 7.458, 23.295], [5.248, 5.375, 19.085], [8.756, 2.531, 21.475], [1.324, 2.037, 13.846], [3.496, 3.917, 19.562], [1.788, 5.401, 19.059], [3.504, 3.648, 21.765], [-0.083, 7.752, 17.975], [3.325, 9.618, 14.973], [1.639, 10.254, 19.164], [1.754, 6.308, 22.868], [5.254, 5.064, 21.281], [3.504, 2.208, 23.291], [3.506, 10.266, 23.24], [1.427, 3.389, 15.396], [7.003, 2.21, 23.288], [8.752, 10.308, 21.28], [4.254, 6.592, 14.001], [5.376, 10.299, 19.092], [8.755, 5.058, 21.279], [0.004, 2.206, 23.294], [1.672, 3.943, 17.492], [6.995, 2.594, 17.999], [7.01, 6.432, 19.458], [8.754, 6.311, 22.862], [5.678, 6.516, 17.234], [0.005, 8.894, 21.762], [1.757, 5.057, 21.284], [5.476, 3.85, 13.263], [9.873, 3.553, 14.862], [5.001, 1.387, 17.88], [3.089, 2.585, 12.305], [5.022, 0.807, 15.324], [10.085, 2.345, 13.522], [0.106, 3.944, 19.672], [1.014, 10.39, 15.175], [8.922, 2.133, 15.784], [8.747, 9.064, 17.586], [2.404, 4.63, 14.146], [5.303, 3.937, 17.593], [5.965, 4.848, 15.335], [5.677, 9.259, 17.415], [3.783, 8.818, 12.885], [3.522, 7.915, 16.84], [8.852, 3.739, 17.82]]}, "run_times": ["melt and quench of 2 cells with the learned potential PET-MAD, 64 runs (161 atoms): 2,512 to 5,317 s each on 4 vCPUs (AMD EPYC, Intel Xeon).", "r²SCAN relaxation, 128 runs (161 atoms): 124 to 1,238 s each on 16 vCPUs (AMD EPYC, Intel Xeon).", "HSE06 single point, 4 runs (161 atoms): 548 to 778 s each on 16 vCPUs (AMD EPYC, Intel Xeon)."]}